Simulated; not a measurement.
{"material": "amorphous B₅₀Si₅₀ oxide", "family": "silicate glasses and oxynitrides", "design": {"base": "B", "second": "Si", "second_percent": 50, "third": null, "third_percent": 0, "fourth": null, "fourth_percent": 0, "nitrogen": 0}, "nominal_atomic_percent": {"B": 18.18, "O": 63.64, "Si": 18.18}, "method": "One cell of this glass, which learned potentials quenched from the melt and DFT then relaxed. One cell's values scatter about the glass's. Springs kept the hot anions from pairing. So fast a quench leaves more disorder than a real glass has, and the composition may really crystallise or unmix. VASP then calculated the cells in r²SCAN+rVV10 at one k-point, without spin. A learned potential proposes how the ions follow a strain or a field, and directions in which it slides are pinned. That can leave one cell's modulus a fifth too high. The moduli are Voigt's averages, an upper bound. Neighbours are counted within 1.32 times the cation's usual distance to its three nearest anions, and their means are over the cations. The mean bond length averages each kind of bond's median. The formation energy is from the elements' crystals and molecules, with no correction. The electrons' responses are plain r²SCAN's. The spectrum is of independent electrons on a finer mesh, with the empty bands raised by HSE06's shift. Tauc's line is fitted where α is 30,000 to 200,000 per cm, and no gap is given where it ends well below the cells' lowest transitions. The index is at 633 nm, from ε∞ in a finite field, with that spectrum's dispersion.", "check_against_measurements": {"summary": "Against measurements on dense films and bulk glasses of oxides and oxynitrides, this method's mean error, and its root-mean-square error in a change, were: density 1% low and 5% (45 cases); Young's modulus 18% low and 21% (29 cases); index 1% high and 3% (34 cases); dielectric constant κ 3% low and 37% (76 cases); Tauc gap 13% low and 23% (31 cases, and 1 with no value). Over amorphous materials of all sorts, they were 1% high and 2% for 50 bond lengths, and 1% high and 13% for 53 coordination numbers. No formation energy or thermal conductivity was compared.", "properties": {"density": {"bar": "met", "least_change_taken_as_resolved": "12%"}, "Young's modulus": {"bar": "missed, with an error in a change of 21% (23% among films), against a bar of 11% and 64% for predicting no change", "least_change_taken_as_resolved": "26%"}, "refractive index": {"bar": "missed, with an error in a change of 4.1% among films, against a bar of 3.5% and 19% for predicting no change", "least_change_taken_as_resolved": "7%"}, "dielectric constant κ": {"bar": "missed, with an error in a change of 37% (45% among films), against a bar of 15% and 90% for predicting no change", "least_change_taken_as_resolved": "57%"}, "Tauc gap": {"bar": "missed, with an error in a change of 23%, against a bar of 9% and 39% for predicting no change", "least_change_taken_as_resolved": "26%"}, "mean bond length": {"bar": "missed, with an error in a change of 2.7% among films, against a bar of 2% and 22% for predicting no change", "least_change_taken_as_resolved": "4%"}, "mean coordination number": {"bar": "missed, with an error in a change of 13% (15% among films), against a bar of 10% and 69% for predicting no change", "least_change_taken_as_resolved": "17%"}}}, "atoms_in_the_cell": {"B": 18, "O": 63, "Si": 18}, "density_g_per_cm3": 2.008, "youngs_modulus_gpa": 25.015, "mean_coordination": 3.5, "mean_bond_length_angstrom": 1.514, "formation_energy_ev_per_atom": -2.717, "bulk_modulus_gpa": 16.625, "shear_modulus_gpa": 10.012, "failures": [], "structure_from_the_learned_potential": {"cubic_cell_side_angstrom": 11.209, "positions_angstrom": {"B": [[0.317, 5.434, 0.79], [2.091, 4.202, 7.934], [8.314, 9.137, 2.418], [8.652, 8.629, 0.175], [7.997, 0.362, 2.307], [4.217, 5.852, 9.466], [3.188, 9.856, 1.18], [10.922, 4.741, 8.023], [9.651, 1.08, 9.698], [5.667, 2.708, 6.625], [3.127, 3.696, 10.03], [8.331, 5.327, 4.393], [7.465, 4.025, 0.788], [0.72, 0.385, 9.515], [6.526, 5.058, 2.795], [2.738, 5.618, 1.127], [1.007, 8.948, 2.412], [0.179, 7.512, 6.227]], "O": [[0.697, 10.658, 6.014], [10.016, 5.679, 8.402], [2.681, 2.901, 11.02], [6.69, 4.951, 1.445], [3.704, 7.103, 9.645], [0.828, 6.36, 5.979], [0.684, 8.348, 7.183], [4.474, 2.01, 6.419], [7.589, 9.158, 10.726], [7.319, 10.055, 8.276], [1.921, 9.652, 1.681], [10.974, 0.332, 3.719], [2.883, 3.42, 8.713], [2.469, 4.435, 6.655], [11.08, 4.736, 1.863], [9.906, 2.135, 5.343], [10.013, 2.63, 2.887], [7.521, 5.248, 9.389], [3.242, 6.885, 1.019], [10.583, 3.748, 7.157], [3.202, 4.717, 2.016], [2.29, 1.486, 1.884], [7.537, 4.578, 3.587], [5.351, 5.529, 3.343], [6.117, 3.298, 7.774], [5.071, 5.642, 8.426], [8.017, 1.271, 1.291], [1.608, 5.371, 0.386], [7.466, 5.566, 7.073], [3.983, 10.731, 1.847], [8.492, 7.699, 8.355], [3.616, 9.218, 0.058], [8.51, 8.173, 1.469], [8.385, 0.719, 3.569], [6.746, 3.115, 0.031], [8.82, 2.102, 10.047], [3.876, 3.519, 4.237], [7.685, 10.284, 2.008], [0.842, 9.182, 3.75], [10.231, 7.793, 5.563], [6.244, 2.843, 5.354], [9.903, 8.624, 10.812], [2.762, 5.759, 4.361], [8.841, 9.03, 3.656], [4.59, 1.223, 3.618], [7.861, 8.75, 6.034], [9.372, 4.786, 5.065], [0.982, 4.796, 8.517], [0.098, 2.491, 0.628], [9.794, 9.892, 7.454], [3.866, 4.824, 10.329], [2.381, 0.077, 4.079], [1.346, 8.028, 10.583], [0.194, 8.067, 1.772], [0.923, 10.545, 8.663], [8.832, 3.883, 0.899], [8.103, 6.671, 4.401], [1.494, 0.58, 10.639], [0.643, 4.016, 4.859], [9.19, 11.011, 9.872], [6.718, 0.509, 10.314], [10.681, 6.243, 0.093], [10.916, 1.296, 9.266]], "Si": [[2.929, 7.793, 10.893], [11.164, 7.786, 0.17], [10.254, 3.393, 1.524], [10.408, 3.664, 5.555], [0.2, 9.892, 7.356], [9.802, 1.419, 3.904], [8.466, 6.092, 8.303], [8.78, 8.029, 4.909], [4.761, 2.31, 4.796], [1.69, 5.139, 5.414], [3.853, 4.932, 3.475], [7.641, 10.48, 9.8], [0.928, 10.67, 4.423], [6.452, 4.84, 8.169], [8.383, 9.09, 7.517], [1.61, 1.876, 0.451], [7.541, 1.732, 11.008], [3.281, 0.606, 2.842]]}}, "structure_relaxed_by_dft": {"cubic_cell_side_angstrom": 11.22, "positions_angstrom": {"B": [[0.315, 5.433, 0.784], [2.099, 4.205, 7.947], [8.342, 9.132, 2.413], [8.649, 8.623, 0.171], [8.014, 0.363, 2.307], [4.228, 5.852, 9.492], [3.188, 9.876, 1.165], [10.938, 4.75, 8.033], [9.657, 1.085, 9.726], [5.69, 2.707, 6.629], [3.137, 3.696, 10.056], [8.342, 5.327, 4.397], [7.469, 4.042, 0.788], [0.718, 0.379, 9.534], [6.53, 5.078, 2.794], [2.741, 5.624, 1.123], [1.005, 8.948, 2.408], [0.18, 7.51, 6.239]], "O": [[0.693, 10.661, 6.015], [10.028, 5.694, 8.396], [2.678, 2.896, 11.036], [6.688, 4.97, 1.442], [3.694, 7.098, 9.652], [0.813, 6.348, 5.99], [0.691, 8.35, 7.191], [4.477, 2.026, 6.425], [7.586, 9.162, 10.734], [7.342, 10.077, 8.287], [1.935, 9.646, 1.693], [10.982, 0.328, 3.716], [2.897, 3.437, 8.732], [2.47, 4.443, 6.664], [11.089, 4.745, 1.867], [9.925, 2.135, 5.344], [10.023, 2.626, 2.879], [7.543, 5.248, 9.403], [3.23, 6.901, 1.015], [10.598, 3.763, 7.157], [3.211, 4.731, 2.022], [2.262, 1.498, 1.899], [7.541, 4.591, 3.585], [5.357, 5.551, 3.351], [6.149, 3.306, 7.768], [5.089, 5.63, 8.458], [8.01, 1.285, 1.3], [1.608, 5.369, 0.385], [7.476, 5.585, 7.082], [3.971, 10.776, 1.82], [8.499, 7.712, 8.367], [3.613, 9.234, 0.044], [8.514, 8.157, 1.467], [8.395, 0.721, 3.575], [6.748, 3.127, 0.03], [8.823, 2.111, 10.065], [3.906, 3.538, 4.242], [7.734, 10.291, 1.991], [0.834, 9.186, 3.749], [10.246, 7.804, 5.57], [6.269, 2.813, 5.348], [9.903, 8.62, 10.818], [2.765, 5.767, 4.372], [8.863, 9.028, 3.656], [4.58, 1.228, 3.625], [7.884, 8.765, 6.04], [9.382, 4.776, 5.066], [0.985, 4.791, 8.533], [0.087, 2.505, 0.619], [9.816, 9.9, 7.473], [3.872, 4.828, 10.365], [2.376, 0.073, 4.078], [1.339, 8.037, 10.582], [0.192, 8.07, 1.76], [0.929, 10.557, 8.673], [8.834, 3.901, 0.91], [8.115, 6.674, 4.422], [1.479, 0.576, 10.669], [0.651, 4.012, 4.854], [9.191, 11.026, 9.923], [6.716, 0.515, 10.325], [10.689, 6.239, 0.077], [10.921, 1.289, 9.283]], "Si": [[2.924, 7.807, 10.893], [11.169, 7.783, 0.157], [10.258, 3.404, 1.524], [10.426, 3.665, 5.556], [0.212, 9.898, 7.367], [9.814, 1.421, 3.904], [8.479, 6.105, 8.316], [8.799, 8.035, 4.914], [4.768, 2.313, 4.803], [1.69, 5.142, 5.419], [3.86, 4.951, 3.481], [7.642, 10.492, 9.819], [0.924, 10.674, 4.423], [6.473, 4.845, 8.18], [8.399, 9.105, 7.526], [1.599, 1.883, 0.456], [7.539, 1.739, 11.025], [3.27, 0.619, 2.842]]}}, "run_times": ["melt and quench on the learned potential PET-MAD-S 1.6, 6 runs (99 atoms): 2,762 to 7,239 s each on 4 vCPUs (AMD EPYC, Intel Xeon).", "r²SCAN+rVV10 relaxation in VASP, 6 runs (99 atoms): 215 to 716 s each on 16 vCPUs (AMD EPYC, Intel Xeon).", "r²SCAN response to a field in VASP, 4 runs (99 atoms): 740 to 1,401 s each on 16 vCPUs (AMD EPYC, Intel Xeon).", "r²SCAN response to a field in VASP (again, by damped steps, as the Born charges had missed their sum rule), 3 runs (99 atoms): 1,922 to 1,981 s each on 16 vCPUs (AMD EPYC).", "r²SCAN+rVV10 force constants in VASP, 4 runs (99 atoms): 458 to 884 s each on 16 vCPUs (AMD EPYC, Intel Xeon).", "r²SCAN+rVV10 elastic constants in VASP, 6 runs (99 atoms): 448 to 1,184 s each on 16 vCPUs (AMD EPYC, Intel Xeon).", "HSE06 levels in VASP, 4 runs (99 atoms): 83 to 124 s each on 16 vCPUs (AMD EPYC, Intel Xeon).", "r²SCAN optical spectrum in VASP, 4 runs (99 atoms): 341 to 618 s each on 16 vCPUs (AMD EPYC, Intel Xeon)."]}